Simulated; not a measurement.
{"formula": "LaSi", "space_group": "Pnma", "property": "relaxed structure and ground state", "method": {"name": "RPBE", "program": "dft", "in_general": "The crystal is relaxed with density functional theory in a plane-wave PAW code, using RPBE, a GGA functional, with spin. DFT starts from a learned potential's guess (PET-MAD or PET-OMat) where that lies near the starting structure, and from the starting structure too where the guess goes far. A few collinear magnetic orders are tried wherever a moment survives, and the relaxation keeps the starting symmetry unless such an order lowers it. All this is at 0 K, for perfectly ordered crystals, without zero-point energy, spin–orbit coupling, a Hubbard U or long-range dispersion forces."}, "values": {"volume_Å3_per_atom": 26.26, "density_g_per_cm3": 5.28, "formation_energy_eV_per_atom": -0.724, "band_gap_eV": 0.0, "magnetic_order": "none"}, "structure": {"cell": {"a": 8.515, "b": 4.041, "c": 6.106}, "sites": [["La", "4c", 0.18, 0.25, 0.1143], ["Si", "4c", 0.0332, 0.25, 0.6168]], "relaxed_in": "RPBE", "starting_structure": "a measured one from the Crystallography Open Database", "before_relaxation": {"space_group": "Pnma", "cell": {"a": 8.38, "b": 3.99, "c": 6.02}, "sites": [["La", "4c", 0.1801, 0.25, 0.1136], ["Si", "4c", 0.0303, 0.25, 0.6087]]}}, "measured": ["Measured at an unlisted temperature: a = 8.380 Å, b = 3.990 Å and c = 6.020 Å (Raman and Steinfink, Acta Crystallographica 22, 688, 1967; COD 2310388). The relaxed volume is 4.4% larger. In the measured cell, the relaxed fractional coordinates put every atom within 0.06 Å of its measured place."], "notes_on_the_results": {"notes": ["Relaxed LaSi: space group Pnma, 8 atoms in the primitive cell, 26.26 Å³ per atom, 5.28 g/cm³", "Neighbours: La has 7 Si at 3.17 to 3.32 Å and 8 La (4 at 3.85, 2 at 3.93 and 2 at 4.04 Å). Si has 2 Si at 2.54 Å (106° apart) and 7 La at 3.17 to 3.32 Å.", "Formation energy: −0.724 eV per atom, from double hcp La (space group P6_3/mmc) and Si (space group Fd-3m).", "Magnetism: no moments. No lower state came from starting with parallel or opposed spins.", "Band gap (RPBE): none, so it is a metal. The density of states at the Fermi level, averaged over about 0.1 eV, is 0.91 per eV per atom."]}, "run_times": {"this_calculation": ["RPBE single point, 9 runs (8 atoms): from 6 s (144 k-points, light settings) to 30 s (144 k-points, spin-polarised, light settings) on 4 vCPUs (Intel Xeon), summing to 2.4 min.", "RPBE single point, 2 runs (16 atoms, 72 k-points, spin-polarised, light settings): 7 to 8 s each on 16 vCPUs (Intel Xeon).", "RPBE relaxation (8 atoms, 200 k-points, 5 steps): 15 s on 4 vCPUs (Intel Xeon).", "RPBE single point with band energies (8 atoms, 210 k-points, bands at 197 k-points): 22 s on 4 vCPUs (Intel Xeon).", "Together these used 16 vCPU-minutes."]}}